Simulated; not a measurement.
{"formula": "ScZr2Cu2", "space_group": "P4/mbm", "property": "optical response and colour of a metal", "method": {"name": "r²SCAN", "program": "dft", "known_error": "In our tests on 21 metals, its reflectance near 633 nm missed the measured one by 4 percentage points in the median, but by 19 to 28 in copper, TiN and AuAl₂, and in an earlier test by 38 in VN."}, "notes": ["The spectrum is that of independent particles, without local fields or spin–orbit coupling. The free electrons' damping isn't calculated, but taken as 0.1 eV. The transitions between bands are smeared by 0.1 eV, and their lifetimes, which would smooth peaks and dips, are left out.", "A reflectance is a flat surface's at normal incidence, and the colour is that of its mirror reflection in daylight. They and ε are means over polarisations. The film is free-standing and has that mean ε, and the sunlight is AM1.5G. The sphere is far smaller than the wavelength, and a value for a range is a mean over photon energy. The dip is the lowest clear local minimum from 390 to 750 nm, and its place is only rough.", "r²SCAN puts the filled d bands of Cu too high, so any transitions from them begin too low, in a true metal by some tenths of an eV.", "The lowest plasmon is taken as the first energy at which ε₁ rises through zero with an ε₂ under 2, or under 5 if that zero is sharp. The strongest peak of energy loss can lie far higher."], "values": {"unscreened_plasma_energy_of_free_electrons_eV": 2.41, "least_unscreened_plasma_energy_over_polarisations_eV": 2.19, "polarisation_of_plasmon_and_onset": "along c", "lowest_plasmon_eV": 7.31, "interband_onset_eV": null, "reflectance_percent": {"450 nm": 37, "550 nm": 50, "633 nm": 55, "650 nm": 56}, "permittivity_at_633_nm": {"ε1": -4.9, "ε2": 12}, "dip_in_reflectance": {"wavelength_nm": 430, "reflectance_percent": 35}, "interband_ε2": {"0.5 eV": 84, "0.75 eV": 65, "1 eV": 54, "1.25 eV": 39, "1.5 eV": 20, "2 eV": 12, "3 eV": 9.0, "5 eV": 6.1}, "plasmonic_quality_−ε1/ε2_at_633_nm": 0.39, "colour_CIELAB": {"L*": 76, "a*": 0, "b*": 13, "C*": 13}, "sunlight_absorbed_by_an_opaque_piece_percent": 40, "daylight_through_a_10_nm_film_percent": 38, "width_of_hyperbolic_range_eV": 0.0, "absorption_of_a_small_sphere_in_water_um2_per_um3": {"400 to 700 nm": 22, "700 to 1350 nm": 5.0}, "mean_interband_ε2_from_800_to_2500_nm": 51}, "structure": {"cell": {"a": 7.447, "c": 3.364}, "sites": [["Sc", "2a", 0, 0, 0], ["Zr", "4h", 0.1709, 0.6709, 0.5], ["Cu", "4g", 0.3775, 0.8775, 0]], "relaxed_in": "r²SCAN", "starting_structure": "a calculated one from the Alexandria database"}, "ground_state": {"method": "r²SCAN", "program": "dft", "energy_above_hull_meV_per_atom": 77, "magnetic_order": "none"}, "notes_on_the_results": {"notes": ["The free electrons' plasma energy is 2.41 eV (2.2 across c and 2.8 along c). The plasmon is given for light polarised along c, where the crystal conducts best. That polarisation's ε₁ first rises through zero at 0.54 eV, but with an ε₂ of 83 that is too damped to count as a plasmon. The lowest zero that is sharp, or has little loss, is the plasmon at 7.31 eV. By axis, the lowest plasmons are: none under 8 eV (a zero at 0.21 eV is too damped) across c and 7.31 eV (a zero at 0.54 eV is too damped) along c.", "Up to 8 eV, the mean ε₂ of the transitions between bands has a local peak of 14 at 4.2 eV. For light polarised along c, the ε₂ of the transitions between bands is already over 1 at 0.3 eV, the lowest energy that is looked at, so no onset is given. A clear window, in which it stays under 1 just above the plasmon, is looked for only where the plasmon lies under 5 eV.", "At 633 nm, by axis, ε is −2.9 + 11i across c and −8.9 + 15i along c. Depending on the polarisation, it reflects 50% across c and 63% along c, a contrast of 13 points.", "Between 0.5 and 5 eV, a small sphere of it in water absorbs with its most prominent peak at 2.68 eV, where its cross-section for each volume is 29 μm² per μm³ and ε is −2.1 + 8.5i for the polarisation that absorbs most. By 5 eV that cross-section has risen further, to 89. The sphere's plasmon needs ε₁ near −3.5 and a small ε₂.", "From 6.76 eV to 7.30 eV, ε₁ is negative for one polarisation and positive for another, and that is the widest of several such stretches. But to count as hyperbolic it has to be larger in size than ε₂ in both, and no such range is 0.05 eV wide. Within that stretch it comes nearest at 7.14 eV, where ε is 0.56 + 4.0i across c and −0.52 + 3.8i along c."]}, "run_times": {"this_property": ["r²SCAN single point with independent-particle optics (10 atoms, 288 k-points, 144-point k-mesh for the optics, 161 bands, k·p interpolation between the k-points): 1.7 min on 4 vCPUs (Intel Xeon)."]}}